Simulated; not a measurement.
{"material": "amorphous SiO₂/largely crystalline HfO₂ with an oxide layer of 75% Sc and 25% Ge", "family": "dipole layers between amorphous silica and largely crystalline hafnia", "design": {"dopant": "Ge", "codopant": "Sc", "share": 75}, "added_cations_1e14_per_cm2": {"Ge": 1.81, "Sc": 5.44}, "method": "Learned potentials made this structure. NEP89 quenched the two films, and PET-MAD relaxed them, and then, with every mass set to 25 u, melted the middle of the stack at 5000 K, held it at 3200 K for 4.5 ps, cooled it to 1400 K in 9 ps and then to 100 K, and relaxed it. r²SCAN at 500 eV (PAW, Γ point, dipole correction) then relaxed it for up to 12 steps, towards 0.12 eV/Å. Atoms tagged 0 stayed where the potentials put them, and those tagged 2 moved as one body. The undoped stacks' and crystalline oxides' values were calculated beforehand in the DFT code, with the same PAW files. A threshold shift is the vacuum step of a blank, which is the same stack with a layer of HfO₂, less this stack's.", "check_against_measurements": "This method missed its check: for six elements, differences between mean shifts were 0.32 V off, where 0.25 was allowed and predicting no change gives 0.44. That supports a large change's direction, and not its size. The other quantities are unchecked. No measured shift was compared for Ge. Measured with Sc alone, in other stacks: −0.05 V for a whole film of its oxide, with fixed charge taken out (Adachi et al., ECS Transactions 11(4), 157, 2007).", "limits": "There is no silicon channel, gate metal or fixed charge, and the layer was put at the interface by hand. The potentials have no explicit long-range electrostatics. PET-MAD's energies favour large dipoles more than r²SCAN's do, so it probably exaggerates differences between layers. The slab's free faces can set its gap. The melt's height is fixed by an assumed volume for each oxide, which the added thickness mostly repeats.", "note": "This is one small glass. Its step scatters from glass to glass by 0.6 to 1.2 V, depending on the layer, so only the mean of many is a prediction. A state's shares are as the DFT code divides it among the atoms, and another division would give other shares.", "zero_of_the_shifts": "The blank only adds HfO₂ to HfO₂, which should shift nothing, yet its vacuum step lies 0.26 ± 0.05 V from that of the stack with no layer, for an unknown cause. So the zero of these shifts is unsure by about that much, and those from the blank were mostly more negative than the measured ones. This layer's mean shift is negative from the blank and positive from the stack with no layer, so the calculation doesn't show which way it moves a threshold.", "threshold_shift_of_all_cells_V": {"mean": -0.05, "standard_error": 0.074, "cells": 128, "mean_from_the_stack_with_no_layer": 0.215}, "r2SCAN": {"vacuum_step_hafnia_less_silica_eV": -1.443, "slab_gap_eV": 3.951, "highest_filled_state_shares": {"Si": 0.0, "O": 0.94, "Hf": 0.03, "Ge": 0.0, "Sc": 0.02}, "lowest_empty_state_shares": {"Si": 0.01, "O": 0.36, "Hf": 0.06, "Ge": 0.08, "Sc": 0.48}, "threshold_shift_V": -0.085, "largest_force_left_eV_per_angstrom": 0.101, "dopants": {"Ge": {"effective_coordination_number": 4.31, "oxygen_bond_angstrom": 1.795, "share_of_its_oxygens_on_Si": 0.11, "share_of_its_oxygens_on_Hf": 0.67}, "Sc": {"effective_coordination_number": 4.78, "oxygen_bond_angstrom": 2.062, "share_of_its_oxygens_on_Si": 0.26, "share_of_its_oxygens_on_Hf": 0.65}}, "Si_O_Si_bridges": 44, "oxygens_on_one_Si": 8, "O_O_bonds": 0}, "structure_from_the_learned_potentials": {"cell_angstrom": [10.5, 10.5, 29.0], "elements": "Si O O O O O O O O O Si O Si O O Si Si Si O O O O Si O O O O O Si O O Si O O O Si Si O O O O O O O O Si O Si O O Si Si Si O Si Si Si Si O O Si O O Si O O O Si O O Si O O O Hf Hf Hf O O Hf Hf O O O O Hf O O O Hf O O Hf O O O Hf O O Hf Hf Hf O Hf O O O O Hf O Hf O O O Hf Hf O O O O Hf O Hf O Hf O O O O Hf O O O O O O O Hf O O O O Hf Hf O O Ge Ge O Sc Sc O Sc O O O Sc Sc Sc O O O O O O", "tags": "101111111000101100001001001001001111110001001000101111111000110011000111211211111111222211121212121221211221222221112122212122121222112111211222111111111111111111111", "positions_angstrom": [[6.661, 4.118, 11.61], [1.604, 3.578, 8.702], [8.035, 3.297, 11.406], [0.206, 2.925, 11.021], [6.953, 5.232, 12.751], [8.133, 9.658, 9.81], [6.87, 10.255, 12.484], [6.102, 4.723, 10.217], [5.192, 9.277, 10.571], [5.848, 6.997, 9.065], [1.526, 3.075, 7.169], [8.261, 9.441, 5.438], [8.482, 10.181, 12.808], [1.726, 1.472, 7.104], [8.123, 7.318, 14.116], [9.072, 8.513, 10.443], [8.939, 3.014, 6.084], [4.393, 4.19, 7.111], [9.164, 0.213, 7.561], [5.529, 4.785, 6.052], [4.503, 1.247, 10.533], [5.599, 0.946, 6.266], [9.341, 0.075, 5.943], [9.047, 8.83, 12.039], [7.541, 5.536, 7.622], [2.897, 3.779, 6.505], [5.429, 3.19, 12.194], [0.413, 10.182, 5.681], [8.28, 0.438, 8.881], [1.775, 7.077, 12.195], [4.138, 5.215, 8.344], [7.196, 8.347, 6.07], [1.42, 5.165, 10.637], [6.404, 7.669, 12.087], [2.613, 9.993, 10.15], [9.239, 2.233, 11.101], [1.585, 8.942, 9.437], [6.146, 4.169, 17.912], [1.435, 9.415, 7.921], [3.192, 10.084, 6.033], [8.231, 4.339, 5.38], [9.173, 1.033, 12.177], [5.116, 2.912, 7.807], [6.744, 0.899, 8.596], [8.462, 7.099, 9.822], [7.1, 5.345, 6.062], [7.702, 2.66, 7.108], [7.386, 6.855, 8.566], [2.226, 7.468, 9.55], [7.171, 6.848, 5.382], [1.524, 3.592, 10.348], [4.973, 5.757, 9.634], [4.122, 2.218, 11.774], [10.006, 1.64, 16.313], [4.201, 10.299, 9.848], [6.871, 6.754, 13.322], [5.725, 9.148, 12.088], [1.708, 10.411, 6.665], [7.702, 8.119, 7.599], [9.097, 1.572, 5.292], [4.618, 5.806, 15.111], [3.33, 5.439, 14.208], [4.488, 10.1, 8.262], [6.295, 1.896, 7.405], [0.103, 8.807, 10.036], [2.835, 3.041, 11.18], [5.653, 8.899, 6.088], [4.717, 10.113, 6.653], [10.487, 3.394, 6.595], [9.044, 1.642, 9.621], [2.341, 6.468, 10.817], [3.931, 6.072, 10.829], [4.648, 5.946, 23.708], [1.068, 5.977, 20.171], [1.687, 6.547, 14.09], [6.087, 9.449, 22.181], [10.248, 2.492, 18.193], [1.211, 7.442, 18.017], [6.476, 7.639, 17.882], [7.974, 0.362, 19.536], [2.391, 7.456, 19.664], [4.494, 9.254, 13.082], [4.021, 0.364, 18.749], [6.331, 5.955, 20.023], [2.206, 5.948, 23.656], [0.837, 2.448, 22.176], [9.899, 9.447, 23.708], [4.972, 0.698, 21.89], [3.503, 5.676, 19.38], [4.976, 2.175, 18.365], [9.12, 7.681, 17.464], [10.221, 7.698, 21.893], [5.418, 9.551, 17.777], [4.973, 7.697, 21.894], [3.948, 8.101, 18.507], [10.222, 4.198, 21.892], [10.402, 9.159, 18.329], [2.206, 2.448, 23.649], [0.391, 6.001, 15.527], [8.753, 4.196, 23.285], [6.09, 2.447, 22.186], [7.579, 4.084, 19.548], [9.899, 5.947, 23.707], [7.749, 7.527, 19.529], [8.79, 5.786, 19.239], [4.972, 4.196, 21.893], [2.248, 0.695, 21.694], [7.936, 5.668, 16.208], [0.838, 5.948, 22.181], [2.207, 9.451, 23.654], [3.5, 4.195, 23.282], [7.458, 2.45, 23.663], [7.5, 4.193, 21.701], [6.532, 0.849, 18.088], [2.066, 4.275, 19.593], [9.836, 5.741, 17.229], [7.5, 0.703, 21.701], [0.963, 2.578, 20.07], [7.499, 7.697, 21.7], [4.648, 9.447, 23.705], [3.5, 0.696, 23.279], [6.165, 2.636, 20.058], [6.087, 5.946, 22.183], [8.694, 3.788, 17.516], [3.502, 7.696, 23.283], [7.457, 9.451, 23.654], [6.46, 9.406, 19.879], [2.25, 4.199, 21.695], [1.52, 9.344, 19.899], [8.752, 7.697, 23.284], [9.901, 2.446, 23.705], [10.221, 0.697, 21.889], [4.019, 9.624, 16.262], [1.168, 9.73, 16.817], [4.648, 2.445, 23.708], [3.4, 2.747, 19.456], [0.132, 0.6, 18.976], [2.164, 0.898, 19.46], [7.458, 5.948, 23.656], [8.713, 2.346, 19.586], [0.684, 4.345, 18.063], [2.25, 7.697, 21.699], [0.837, 9.448, 22.18], [8.753, 0.697, 23.284], [6.662, 9.573, 16.117], [7.181, 2.534, 15.499], [7.182, 4.084, 16.38], [1.12, 0.891, 16.167], [9.052, 9.068, 19.918], [2.706, 8.209, 16.707], [3.383, 10.117, 14.369], [1.834, 0.857, 14.643], [5.194, 2.552, 14.685], [1.781, 1.822, 17.546], [5.684, 6.873, 14.499], [5.552, 4.474, 15.313], [8.051, 0.61, 16.005], [5.069, 6.204, 18.327], [7.608, 7.81, 15.951], [8.738, 10.218, 14.394], [4.561, 2.13, 16.406], [2.325, 8.217, 14.751], [4.007, 1.542, 13.261], [8.738, 10.273, 17.698], [4.066, 6.391, 16.513]]}, "structure_after_r2SCAN": {"cell_angstrom": [10.5, 10.5, 29.0], "elements": "Si O O O O O O O O O Si O Si O O Si Si Si O O O O Si O O O O O Si O O Si O O O Si Si O O O O O O O O Si O Si O O Si Si Si O Si Si Si Si O O Si O O Si O O O Si O O Si O O O Hf Hf Hf O O Hf Hf O O O O Hf O O O Hf O O Hf O O O Hf O O Hf Hf Hf O Hf O O O O Hf O Hf O O O Hf Hf O O O O Hf O Hf O Hf O O O O Hf O O O O O O O Hf O O O O Hf Hf O O Ge Ge O Sc Sc O Sc O O O Sc Sc Sc O O O O O O", "tags": "101111111000101100001001001001001111110001001000101111111000110011000111211211111111222211121212121221211221222221112122212122121222112111211222111111111111111111111", "positions_angstrom": [[6.603, 4.033, 11.587], [1.604, 3.578, 8.702], [7.979, 3.219, 11.389], [0.172, 2.901, 11.048], [6.893, 5.128, 12.738], [8.139, 9.65, 9.803], [6.845, 10.158, 12.464], [6.06, 4.688, 10.212], [5.206, 9.231, 10.535], [5.848, 6.997, 9.065], [1.526, 3.075, 7.169], [8.261, 9.441, 5.438], [8.453, 10.107, 12.791], [1.726, 1.472, 7.104], [8.032, 7.255, 14.038], [9.072, 8.493, 10.422], [8.939, 3.014, 6.084], [4.393, 4.19, 7.111], [9.164, 0.213, 7.561], [5.529, 4.785, 6.052], [4.476, 1.194, 10.478], [5.599, 0.946, 6.266], [9.341, 0.075, 5.943], [9.045, 8.778, 12.019], [7.541, 5.536, 7.622], [2.897, 3.779, 6.505], [5.366, 3.1, 12.155], [0.413, 10.182, 5.681], [8.28, 0.438, 8.881], [1.697, 7.13, 12.076], [4.138, 5.215, 8.344], [7.196, 8.347, 6.07], [1.41, 5.113, 10.677], [6.351, 7.563, 12.005], [2.624, 9.875, 10.165], [9.213, 2.186, 11.112], [1.575, 8.88, 9.411], [5.952, 4.06, 17.765], [1.435, 9.415, 7.921], [3.192, 10.084, 6.033], [8.231, 4.339, 5.38], [9.135, 0.978, 12.18], [5.116, 2.912, 7.807], [6.744, 0.899, 8.596], [8.47, 7.077, 9.807], [7.1, 5.345, 6.062], [7.702, 2.66, 7.108], [7.386, 6.855, 8.566], [2.156, 7.374, 9.441], [7.171, 6.848, 5.382], [1.487, 3.552, 10.342], [4.967, 5.759, 9.63], [4.065, 2.137, 11.715], [9.813, 1.529, 16.171], [4.191, 10.233, 9.837], [6.792, 6.66, 13.254], [5.705, 9.056, 12.052], [1.708, 10.411, 6.665], [7.702, 8.119, 7.599], [9.097, 1.572, 5.292], [4.465, 5.734, 14.958], [3.192, 5.396, 14.019], [4.488, 10.1, 8.262], [6.295, 1.896, 7.405], [0.1, 8.794, 10.022], [2.793, 2.968, 11.134], [5.653, 8.899, 6.088], [4.717, 10.113, 6.653], [10.487, 3.394, 6.595], [9.058, 1.625, 9.621], [2.307, 6.444, 10.758], [3.904, 6.09, 10.804], [4.431, 5.806, 23.554], [0.856, 5.834, 20.02], [1.514, 6.452, 13.921], [5.869, 9.309, 22.027], [10.045, 2.365, 18.046], [1.0, 7.3, 17.877], [6.277, 7.515, 17.732], [7.744, 0.239, 19.398], [2.179, 7.311, 19.514], [4.476, 9.16, 13.046], [3.818, 0.237, 18.602], [6.116, 5.831, 19.871], [1.989, 5.808, 23.503], [0.619, 2.308, 22.022], [9.681, 9.308, 23.554], [4.755, 0.559, 21.736], [3.287, 5.536, 19.209], [4.763, 2.048, 18.233], [8.922, 7.559, 17.359], [10.004, 7.558, 21.739], [5.203, 9.422, 17.634], [4.756, 7.557, 21.74], [3.739, 7.966, 18.371], [10.005, 4.059, 21.738], [10.196, 9.04, 18.203], [1.989, 2.309, 23.495], [0.234, 5.905, 15.392], [8.535, 4.057, 23.131], [5.872, 2.308, 22.032], [7.374, 3.958, 19.396], [9.681, 5.808, 23.554], [7.545, 7.394, 19.38], [8.579, 5.653, 19.108], [4.755, 4.057, 21.74], [2.03, 0.556, 21.54], [7.778, 5.561, 16.059], [0.62, 5.809, 22.028], [1.989, 9.312, 23.5], [3.283, 4.056, 23.128], [7.24, 2.311, 23.51], [7.283, 4.054, 21.547], [6.323, 0.726, 17.941], [1.858, 4.138, 19.441], [9.677, 5.632, 17.076], [7.282, 0.563, 21.547], [0.745, 2.453, 19.918], [7.282, 7.558, 21.546], [4.43, 9.307, 23.551], [3.283, 0.556, 23.126], [5.956, 2.507, 19.91], [5.869, 5.807, 22.03], [8.496, 3.672, 17.374], [3.284, 7.556, 23.129], [7.24, 9.311, 23.5], [6.234, 9.272, 19.733], [2.033, 4.06, 21.541], [1.308, 9.201, 19.752], [8.534, 7.557, 23.13], [9.683, 2.307, 23.551], [10.004, 0.557, 21.736], [3.799, 9.494, 16.132], [0.945, 9.602, 16.676], [4.43, 2.305, 23.554], [3.185, 2.602, 19.319], [-0.062, 0.473, 18.838], [1.958, 0.767, 19.307], [7.24, 5.809, 23.502], [8.498, 2.212, 19.43], [0.493, 4.212, 17.902], [2.032, 7.558, 21.545], [0.62, 9.308, 22.026], [8.535, 0.558, 23.13], [6.463, 9.474, 15.984], [6.999, 2.439, 15.361], [7.0, 3.99, 16.242], [0.917, 0.763, 16.016], [8.831, 8.952, 19.787], [2.484, 8.08, 16.57], [3.208, 9.971, 14.233], [1.666, 0.73, 14.507], [5.021, 2.463, 14.583], [1.581, 1.685, 17.403], [5.583, 6.785, 14.407], [5.372, 4.389, 15.187], [7.847, 0.516, 15.904], [4.86, 6.081, 18.177], [7.435, 7.724, 15.848], [8.683, 10.096, 14.376], [4.367, 2.027, 16.283], [2.147, 8.104, 14.61], [3.891, 1.429, 13.17], [8.533, 10.156, 17.578], [3.881, 6.304, 16.352]]}, "run_times": ["melt and quench of 2 cells with the learned potential PET-MAD, 64 runs (165 atoms): 1,991 to 5,880 s each on 4 vCPUs (AMD EPYC, Intel Xeon).", "r²SCAN relaxation, 128 runs (165 atoms): 129 to 1,307 s each on 16 vCPUs (AMD EPYC, Intel Xeon).", "HSE06 single point, 4 runs (165 atoms): 437 to 1,139 s each on 16 vCPUs (AMD EPYC, Intel Xeon)."]}